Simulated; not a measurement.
{"formula": "ScTiC2", "space_group": "P6_3/mmc", "property": "plasma frequency and Fermi velocity", "method": {"name": "r²SCAN", "program": "The DFT code and BoltzTraP2 26.3.1", "known_error": "In our tests on 28 metals, its plasma frequencies missed the measured ones by 13% in the median and were mostly too high, most of all in the magnets Fe and FeSn, at 1.7 and 2.6 times the measured."}, "notes": ["BoltzTraP2 interpolated the bands from 160 irreducible k-points. The sums over the Fermi surface are at 300 K, without spin–orbit coupling. The plasma frequency is Drude's, unscreened. All electrons are taken to have one mean free path λ, which isn't calculated. Correlations that make electrons heavier are left out."], "values": {"plasma_frequency_eV": 3.85, "rms_fermi_velocity_1e5_m_per_s": 4.49, "resistivity_times_mean_free_path_1e-16_ohm_m2": 15.1, "lowest_plasma_frequency_eV": 3.51, "highest_plasma_frequency_eV": 4.46, "resistivity_times_mean_free_path_along_best_axis_1e-16_ohm_m2": 11.3, "resistivity_times_mean_free_path_along_worst_axis_1e-16_ohm_m2": 18.1}, "structure": {"cell": {"a": 3.378, "c": 9.196}, "sites": [["Sc", "2a", 0, 0, 0], ["Ti", "2c", "1/3", "2/3", 0.25], ["C", "4f", "1/3", "2/3", 0.6594]], "relaxed_in": "r²SCAN", "starting_structure": "a calculated one from the Alexandria database"}, "ground_state": {"method": "r²SCAN", "program": "dft", "energy_above_hull_meV_per_atom": 55, "magnetic_order": "none"}, "notes_on_the_results": {"notes": ["The plasma frequency is 3.51 eV in the ab plane and 4.46 along c, with a root mean square of 3.85. On their own k-mesh, these sums have 0.32 states per eV and atom at the Fermi level.", "The resistivity times λ is 18.1 × 10⁻¹⁶ Ω m² in the ab plane and 11.3 along c, with a harmonic mean of 15.1."]}, "run_times": {"this_property": ["r²SCAN single point with band energies, 2 runs (8 atoms, 720 k-points): 9 s (bands at 72 k-points) and 9 s (bands at 160 k-points) on 4 vCPUs (AMD EPYC).", "r²SCAN single point with band energies (8 atoms, 720 k-points, bands at 320 k-points): 8 s on 16 vCPUs (AMD EPYC).", "BoltzTraP2, band interpolation and Boltzmann transport, 2 runs (8 atoms, 2 bands): 4 s (72 irreducible k-points) and 4 s (160 irreducible k-points) on 4 vCPUs (AMD EPYC).", "Together these used 3.9 vCPU-minutes."]}}